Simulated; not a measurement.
{"formula": "Gd2GeO5", "space_group": "P2_1/c", "property": "relaxed structure and formation energy", "method": {"name": "r²SCAN", "program": "dft", "known_error": "On oxides and halides in our tests, it missed measured formation enthalpies by 0.07 eV per atom and volumes by 1% on average. Its competing phases and elements may have used one too. Put on one zero, their energies agreed within 0.13 meV per atom in nine of ten, but about one magnetic run in fifty ended in another state."}, "notes": ["The hull is built from a list of measured and predicted phases of these elements, in the same method. Most of those were relaxed by a learned potential and then loosely by DFT, which in a few left the potential's cell as it was.", "A label such as Gd1 counts that element's sites, in the structure's order.", "The formation energy is relative to ferromagnetic hcp Gd, diamond Ge and O₂ molecules.", "The gap in r²SCAN is typically 20 to 30% too narrow, by our tests.", "r²SCAN can choose the wrong magnetic order, or give one to a crystal that really has none."], "caution": "Some of these results are doubtful; see the notes after them.", "structure": {"cell": {"a": 9.333, "b": 7.087, "c": 6.84, "beta": 105}, "sites": [["Gd", "4e", 0.0256, 0.1271, 0.2313], ["Gd", "4e", 0.3672, 0.1356, 0.0448], ["Ge", "4e", 0.3018, 0.5911, 0.0233], ["O", "4e", 0.1099, 0.6349, 0.9928], ["O", "4e", 0.1105, 0.1171, 0.9332], ["O", "4e", 0.2848, 0.0817, 0.3276], ["O", "4e", 0.3908, 0.7034, 0.4939], ["O", "4e", 0.3901, 0.0599, 0.7194]], "relaxed_in": "r²SCAN", "before_relaxation": {"source": "a calculated one from the Materials Project", "space_group": "P2_1/c", "cell": {"a": 9.335, "b": 7.091, "c": 6.839, "beta": 104.94}, "sites": [["Gd", "4e", 0.0254, 0.1271, 0.2315], ["Gd", "4e", 0.3671, 0.1355, 0.0444], ["Ge", "4e", 0.3019, 0.5912, 0.0233], ["O", "4e", 0.1097, 0.6351, 0.993], ["O", "4e", 0.1105, 0.1171, 0.9331], ["O", "4e", 0.2847, 0.0818, 0.3272], ["O", "4e", 0.3905, 0.7027, 0.4929], ["O", "4e", 0.3907, 0.0604, 0.7192]]}}, "values": {"formation_energy_eV_per_atom": -3.094, "energy_above_hull_meV_per_atom": 0, "cohesive_energy_eV_per_atom": 6.36, "band_gap_eV": 4.52, "gap_is_direct": true, "least_direct_gap_eV": 4.52, "density_g_per_cm3": 7.1, "volume_Å3_per_atom": 13.66, "magnetic_order": "antiferromagnetic", "kind_of_order_is_decided_in_this_method": false, "net_moment_μB_per_formula_unit": 0.0, "dimensions_of_bonding": 3, "is_polar": false, "nearest_neighbours_Å": {"Ge–O": 1.71, "Gd–O": 2.27}, "neighbours": {"Gd1": "7 O at 2.27 to 2.56 Å", "Gd2": "8 O at 2.29 to 2.79 Å", "Ge": "4 O at 1.71 to 1.79 Å [GeO₄, with angles of 95 to 118°]", "O1 and O3": "1 Ge at 1.78 to 1.79 Å and 3 Gd at 2.29 to 2.56 Å", "O2": "4 Gd at 2.27 to 2.37 Å", "O4": "1 Ge at 1.71 Å and 2 Gd at 2.39 and 2.45 Å", "O5": "1 Ge at 1.75 Å and 3 Gd (1 at 2.35, 1 at 2.45 and 1 at 2.79 Å)"}, "shortest_distances_of_other_pairs_Å": {"Gd–Ge": 3.22, "Gd–Gd": 3.32}, "lowest_mixture_of_other_formulas": [{"formula": "Gd4GeO8", "space_group": "Pnma", "share_of_atoms": 0.542, "formation_energy_eV_per_atom": -3.349, "structure_is_by_analogy": true}, {"formula": "Gd2Ge2O7", "space_group": "P4_12_12", "share_of_atoms": 0.458, "formation_energy_eV_per_atom": -2.782, "structure_is_from": "OQMD"}], "energy_above_that_mixture_meV_per_atom": -5}, "measured": ["Measured: density 7.07 g/cm³."], "notes_on_the_results": {"notes": ["DFT reaches this structure both by itself and after a learned potential has taken the relaxation's first steps. No distortion of lower symmetry was looked for, except any that an order of spins or orbitals brings, so the crystal may be unstable against one.", "Through its 7 O, Gd1 shares edges with 8 Gd and 1 Ge, and corners with 1 Gd and 2 Ge. Through its 8 O, Gd2 shares a face with 1 Gd, edges with 4 Gd and 1 Ge, and corners with 3 Gd and 5 Ge. Through its 4 O, Ge shares edges with 2 Gd, and corners with 7 Gd.", "The Gd₂Ge₂O₇ in the mixture lies 8 meV per atom below a measured form, which is in space group P1 (COD 1528084).", "Another structure of this formula, one built by analogy with a form of Y₂GeO₅, in space group C2/c, is level with the crystal, and its volume is about 7% larger.", "The relaxed crystal is itself among the listed phases, one from the Materials Project, and the Materials Project or the COD lists a sample in its space group.", "The magnetic order is undecided, since the lowest states are too close to rank with confidence.", "The band gap is direct, at Γ."]}, "run_times": {"relaxation_and_ground_state": ["The learned potential PET-OMat, first guess at the structure, which DFT may not use (32 atoms): 14 s on 4 vCPUs (AMD EPYC).", "r²SCAN single point, 57 runs (spin-polarised): from 8 s (32 atoms, 24 k-points, light settings) to 61 s (32 atoms, 24 k-points) on 16 vCPUs, summing to 18 min.", "r²SCAN relaxation, 3 runs (32 atoms, spin-polarised): from 10 s (18 k-points, 4 steps) to 48 s (24 k-points, 9 steps) on 16 vCPUs, summing to 78 s.", "r²SCAN single point with band energies, 2 runs (32 atoms, 90 k-points, spin-polarised): 39 s (bands at 5 k-points) and 69 s (bands at 75 k-points) on 16 vCPUs (AMD EPYC).", "Together these used 5.7 vCPU-hours."]}}